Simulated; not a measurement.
{"formula": "Li5Rh3O8", "space_group": "P-1", "property": "relaxed structure and formation energy", "method": {"name": "r²SCAN", "program": "dft", "known_error": "On oxides and halides in our tests, it missed measured formation enthalpies by 0.07 eV per atom and volumes by 1% on average. Its competing phases and elements may have used any of our builds. Put on one zero, their energies agreed within 0.13 meV per atom in nine of ten, but about one magnetic run in fifty ended in another state."}, "notes": ["A learned potential took the relaxation's first steps, and DFT finished it. No distortion of lower symmetry was looked for, except any that an order of spins or orbitals brings, so the crystal may be unstable against one.", "The hull is built from a list of measured and predicted phases of these elements, in the same method. Most of those were relaxed by a learned potential and then loosely by DFT, which in a few left the potential's cell as it was.", "In our tests the cohesive energies of 22 transition metals missed by 0.4 eV per atom on average, and a compound carries its elements' errors in proportion.", "A label such as Li1 counts that element's sites, in the structure's order.", "The formation energy is relative to bcc Li, fcc Rh and O₂ molecules.", "Our list of phases has no other structure of this formula, so none was compared.", "The calculation leaves out spin–orbit coupling, which is strong on Rh, and can change or remove the moments, and with them the order and any gap.", "r²SCAN can choose the wrong magnetic order, or give one to a crystal that really has none."], "caution": "Some of these results are doubtful; see the notes after them.", "values": {"formation_energy_eV_per_atom": -1.558, "energy_above_hull_meV_per_atom": 0, "cohesive_energy_eV_per_atom": 4.49, "band_gap_eV": 0.09, "gap_is_direct": false, "least_direct_gap_eV": 0.12, "density_g_per_cm3": 5.4, "volume_Å3_per_atom": 9.06, "magnetic_order": "ferromagnetic", "kind_of_order_is_decided_in_this_method": true, "net_moment_μB_per_formula_unit": 2.0, "dimensions_of_bonding": 3, "is_polar": false, "nearest_neighbours_Å": {"Rh–O": 1.99, "Li–O": 2.05}, "neighbours": {"Li1 and Li3": "6 O at 2.05 to 2.19 Å [LiO₆ octahedron, angles 84 to 96°]", "Li2": "6 O at 2.07 to 2.20 Å [LiO₆ octahedron, angles 85 to 96°]", "Rh1 and Rh2": "6 O at 1.99 to 2.06 Å [RhO₆ octahedron, angles 84 to 96°]", "O1, O2 and O3": "2 Rh at 1.99 to 2.02 Å and 4 Li at 2.05 to 2.20 Å", "O4": "3 Rh (1 at 2.04 and 2 at 2.06 Å) and 3 Li (1 at 2.16, 1 at 2.19 and 1 at 2.20 Å)"}, "shortest_distances_of_other_pairs_Å": {"Li–Li": 2.81, "Li–Rh": 2.89, "Rh–Rh": 2.94}, "lowest_mixture_of_other_formulas": [{"formula": "Li17Rh11O28", "space_group": "P-1", "share_of_atoms": 0.7, "formation_energy_eV_per_atom": -1.536, "structure_is_by_analogy": true}, {"formula": "Li2RhO3", "space_group": "C2/m", "share_of_atoms": 0.3, "formation_energy_eV_per_atom": -1.586, "structure_is_from": "the Materials Project"}], "energy_above_that_mixture_meV_per_atom": -6}, "structure": {"cell": {"a": 5.047, "b": 5.116, "c": 5.984, "alpha": 89.84, "beta": 72.53, "gamma": 80.18}, "sites": [["Li", "1a", 0, 0, 0], ["Li", "2i", 0.4957, 0.2388, 0.8826], ["Li", "2i", 0.4962, 0.76, 0.6326], ["Rh", "1b", 0, 0, 0.5], ["Rh", "2i", 0.0003, 0.5002, 0.2452], ["O", "2i", 0.2307, 0.1342, 0.6802], ["O", "2i", 0.2354, 0.607, 0.9399], ["O", "2i", 0.2341, 0.1325, 0.2016], ["O", "2i", 0.2324, 0.6248, 0.4415]], "relaxed_in": "r²SCAN", "before_relaxation": {"source": "a guess, made by putting other elements into another crystal's structure, and relaxing or resizing it with learned potentials", "space_group": "P-1", "cell": {"a": 5.048, "b": 5.107, "c": 5.953, "alpha": 89.75, "beta": 72.56, "gamma": 80.09}, "sites": [["Li", "1a", 0, 0, 0], ["Li", "2i", 0.4934, 0.2372, 0.8812], ["Li", "2i", 0.493, 0.7592, 0.6348], ["Rh", "1b", 0, 0, 0.5], ["Rh", "2i", 0.0004, 0.5006, 0.2474], ["O", "2i", 0.2335, 0.1325, 0.681], ["O", "2i", 0.2343, 0.6094, 0.9397], ["O", "2i", 0.2372, 0.1311, 0.1991], ["O", "2i", 0.2389, 0.6267, 0.4398]]}}, "notes_on_the_results": {"notes": ["Through its 6 O, Li1 shares edges with 6 Li and 6 Rh, and corners with 6 Li (Li–O–Li 173 to 175°). Through its 6 O, Li2 shares edges with 8 Li and 4 Rh, and corners with 1 Li (Li–O–Li 175°) and 5 Rh. Through its 6 O, Li3 shares edges with 7 Li and 5 Rh, and corners with 2 Li (Li–O–Li 173°) and 4 Rh. Through its 6 O, each Rh shares edges with 8 Li and 4 Rh, and corners with 6 Li.", "The relaxed crystal is itself among the listed phases, one built by analogy with a form of Li₅Co₃O₈.", "The band gap is indirect, from the zone-boundary point k = (0, 0, 0.5) to the zone-boundary point k = (0.5, 0, 0.5). Both edges of the gap belong to the minority spin. The least direct gap within one spin lies at the zone-boundary point k = (0.5, 0, 0.5). Here k is in the reciprocal axes of the conventional cell.", "Without a U, the gap in r²SCAN of a compound with moments on an open d shell can be several times too narrow."]}, "run_times": {"relaxation_and_ground_state": ["The learned potential PET-MAD, first guess at the structure, which DFT may not use (16 atoms): 15 s on 4 vCPUs (AMD EPYC).", "r²SCAN single point, 29 runs: from 5 s (16 atoms, 72 k-points, spin-polarised) to 52 s (32 atoms, 120 k-points, spin-polarised, light settings) on 16 vCPUs, summing to 12 min.", "r²SCAN relaxation, 2 runs (16 atoms, spin-polarised): 16 s (280 k-points, 2 steps) and 24 s (140 k-points, 7 steps) on 16 vCPUs.", "r²SCAN single point with band energies, 3 runs (16 atoms, 672 k-points, spin-polarised): from 46 s (bands at 15 k-points) to 52 s (bands at 484 k-points) on 16 vCPUs (Intel Xeon), summing to 2.4 min.", "Together these used 3.9 vCPU-hours."]}}